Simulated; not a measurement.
{"formula": "UMoB4", "space_group": "Cmmm", "property": "magnetic ground state among collinear orders", "method": {"name": "r²SCAN", "program": "dft", "known_error": "On compounds of Ce, Yb and the actinides in our tests, it told rightly whether a magnet has a net moment or is an antiferromagnet in 29 of 41, and gave moments to 30 of 43 that have no magnetic order."}, "notes": ["The moments are spins alone, and a site's is that within a sphere whose radius is about 0.4 of its atom's shortest bond.", "The values with spin–orbit coupling rest on a further run, with no atom moved and the spins started along c. All the others leave it out.", "A partly filled 5f shell has several states in r²SCAN, and a calculation can end in one that is up to 0.1 eV per atom above the lowest, with another gap and another ranking of the magnetic orders. In our tests, r²SCAN's volumes for metals with moments on uranium ran from 4% too small to 7% too large.", "The moments on uranium are the spins alone, without the orbital moment, which opposes the spin and is usually as large or larger. The real moments on uranium, and their order, may be quite different, and in many such metals they vanish.", "The fillings of the 5f orbitals in these states weren't compared, so some of the difference between them may not be a coupling of the spins.", "DFT can miss strong correlation in the 5f bands of uranium, so the real states at the Fermi level may be quite different.", "r²SCAN can give a metal moments that are too large, or that the real one lacks, and can choose the wrong order."], "caution": "Some of these results are doubtful; see the notes after them.", "structure": {"cell": {"a": 7.329, "b": 9.377, "c": 3.687}, "sites": [["U", "4i", 0, 0.1995, 0], ["Mo", "4g", 0.3207, 0, 0], ["B", "4h", 0.1218, 0, 0.5], ["B", "4j", 0, 0.4072, 0.5], ["B", "8q", 0.2246, 0.3416, 0.5]], "relaxed_in": "r²SCAN", "starting_structure": "a calculated one from the Materials Project"}, "values": {"magnetic_order": "antiferromagnetic", "kind_of_order_is_decided_in_this_method": true, "net_moment_μB_per_formula_unit": 0.0, "site_moments_μB": {"U": [1.49, -1.49], "Mo": [0.04, -0.04]}, "with_spin_orbit": {"sizes_of_spin_moments_μB": {"U": 1.24}}, "without_it_on_the_same_k_points": {"sizes_of_spin_moments_μB": {"U": 1.49}}, "list_of_orders": [{"order": "the ground state's order (spins opposed in all of the U–U pairs at 3.68 Å, all at 3.75 Å and half at 3.79 Å)", "energy_meV_per_magnetic_atom": -38}, {"order": "spins opposed in all of the U–U pairs at 3.68 Å, all at 3.75 Å and all at 3.79 Å", "energy_meV_per_magnetic_atom": -32}, {"order": "spins opposed in all of the U–U pairs at 3.68 Å, none at 3.75 Å and all at 3.79 Å", "energy_meV_per_magnetic_atom": -20}, {"order": "spins opposed in all of the U–U pairs at 3.68 Å, none at 3.75 Å and half at 3.79 Å", "energy_meV_per_magnetic_atom": -6.1}, {"order": "parallel spins", "energy_meV_per_magnetic_atom": 0}]}, "ground_state": {"method": "r²SCAN", "program": "dft", "energy_above_hull_meV_per_atom": 4}, "notes_on_the_results": {"notes": ["By their coarse meshes of k-points, the list's energies can be several meV off.", "Spins are opposed in all of the U–U pairs at 3.69 Å and in all at 3.74 Å. The spins form (111) layers 1.2 to 1.9 Å apart, two up and two down.", "This is the lowest state found from 13 collinear starts. The list's distances and energies, per U, are from rougher runs with fewer k-points, on the structure relaxed from parallel spins. With the two compared states relaxed and with the full k-points, this state lies 39 meV per U below parallel spins. The list leaves out further states, from +1.6 up."]}}